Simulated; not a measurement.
{"formula": "Y2O3", "space_group": "Ia-3", "property": "a dopant's or impurity's charge states, levels and formation energy", "of": {"defect": "P on Y's site", "site": ["Y", "24d", 0.2826, 0, 0.25]}, "series": ["Guests on Y's site in Y2O3 (Ia-3)", "P on Y's site in different crystals"], "results": {"r²SCAN": {"method": {"name": "r²SCAN supercell at one k-point, searched from several starting structures in PBEsol, corrected for its size, and set against HSE06's band edges, with the energies of the states that are stable or nearly so from a larger supercell of 160 atoms", "program": "VASP 6.6.1 for the supercells and the alignment of the band edges, and our DFT code for the host's permittivities, gap in HSE06 and competing phases, with our own scripts for the search, the relaxations and the size correction", "known_error": "As it's run here, against 16 measured levels of s and p elements on a site (12 in Si or Ge), this method was 0.09 eV off on average, or 7% of the gap (34% at worst), where guessing mid-gap is 31% off. That passed our mark. It gave no value for 2 more. The tests of the method as it's run here weren't blind: the calculation, and our rules for which values count, were refined after results on those cases had been seen, though nothing was fitted to them. Formation energies were checked only for 8 interstitial 3d metals in Si, and were 0.43 eV (16%) from measured ones on average, and mostly too low.", "formation_energies": "They are VASP's, all lowered by 0.03 eV, which is our DFT code's difference from it on single points at a charge of +2, each with its own elements. That is because VASP's PAW files here are lighter."}, "values": {"host_band_gap_in_HSE06_eV": 5.65, "stable_charges": [2, 0], "further_charges_may_be_stable": true, "transition_levels": [{"charges": "+2/0", "above_valence_band_eV": 3.71, "below_conduction_band_eV": 1.94}], "formation_energy_with_fermi_level_at_valence_band_top_eV": {"+2": -3.93, "+1": 0.62, "0": 3.5}, "formation_energy_with_fermi_level_in_mid_gap_eV": 1.72, "growth_for_these_energies": {"favours_the_defect": "most", "chemical_potentials_from_elements_at_0_K_eV": {"P": -0.07, "Y": -3.67}, "in_equilibrium_with": ["solid YP from the Materials Project", "solid YPO₄ from the Materials Project"]}}, "bader_charges": {"method": "Bader's partition of r²SCAN's density in our DFT code, on VASP's structures and spins, in units of e. They are usually much smaller than formal charges.", "by_the_cell's_charge": {"+2": {"guest": 3.83, "atom_that_it_replaces": 2.21, "nearest_neighbours": [{"element": "O", "count": 4, "mean_charge": -1.59, "in_the_perfect_crystal": -1.47}]}, "0": {"guest": 2.25, "atom_that_it_replaces": 2.21, "nearest_neighbours": [{"element": "O", "count": 3, "mean_charge": -1.56, "in_the_perfect_crystal": -1.47}]}}}, "second_code": {"method": "Our DFT code repeated the stable states in r²SCAN as single points on VASP's structures and spins, with its own PAW files and its own energies of the elements. It then searched each for a lower electronic state, with the spin free and the atoms held. The structures, the band edges, any change in a larger supercell and any hydrogen-like estimate are taken from the first calculation, so those aren't checked.", "levels_above_valence_band": {"(+2/0)": {"VASP_eV": 3.71, "dft_eV": 3.73, "difference_as_percent_of_the_gap": 0.2}}, "formation_energy_from_the_elements_in_mid_gap": {"VASP_eV": 5.35, "dft_eV": 5.32, "difference_as_percent": -0.6}, "search_by_charge": {"+2": "It found no state more than 0.05 eV lower.", "0": "It found no state more than 0.05 eV lower."}}, "g0w0": {"method": "Our DFT code ran G₀W₀ from r²SCAN, without spin–orbit coupling, on the host's own cell, with a k-mesh of 2×2×2, and on the defect's closed shells, with the supercell's 80 sites and one k-point. A closed shell's quasiparticle gives the level with the atoms held, and our own code corrects that for the cell's size, taking its charge as a point. VASP's energy of the relaxation that follows is added where an electron leaves, and subtracted where one arrives. A level that takes several electrons at once is the mean of its steps. These levels weren't converged in the cell's size or checked against measurements, and a d or f level can depend strongly on the functional from which G₀W₀ starts.", "host's_gap_eV": 6.19, "levels": {"(+2/0)": {"r²SCAN's_level_as_percent_of_HSE06's_gap": 66, "G₀W₀'s_level_above_its_valence_band_eV": 4.0, "as_percent_of_its_gap": 65, "steps": [{"from_charge": 2, "to_charge": 1, "G₀W₀'s_level_with_the_atoms_held_eV": 5.7, "r²SCAN's_relaxation_energy_eV": 0.75, "change_in_a_larger_supercell_eV": 0.05}, {"from_charge": 0, "to_charge": 1, "G₀W₀'s_level_with_the_atoms_held_eV": 1.65, "r²SCAN's_relaxation_energy_eV": 1.37, "change_in_a_larger_supercell_eV": -0.01}]}}}}, "HSE06": {"method": {"name": "HSE06 supercell at one k-point, with the atoms relaxed from where r²SCAN left them after a search in PBEsol, and corrected for its size, with r²SCAN's changes of energy in a larger supercell of 160 atoms", "program": "Our DFT code, after the semilocal runs in VASP 6.6.1, with our own scripts for the search, the relaxations and the size correction", "known_error": "As it's run here, against 18 measured levels of s and p elements on a site (13 in Si or Ge), this method was 0.08 eV off on average, or 9% of the gap (36% at worst), and mostly too high, where guessing mid-gap is 32% off. That passed our mark. The tests of the method as it's run here weren't blind: the calculation, and our rules for which values count, were refined after results on those cases had been seen, though nothing was fitted to them."}, "values": {"host_band_gap_eV": 5.65, "stable_charges": [2, 0], "further_charges_may_be_stable": true, "transition_levels": [{"charges": "+2/0", "above_valence_band_eV": 3.8, "below_conduction_band_eV": 1.86}]}}, "DD-RSH-CAM": {"method": {"name": "DD-RSH-CAM supercell at one k-point, with the atoms relaxed from where r²SCAN left them after a search in PBEsol, and corrected for its size, with r²SCAN's changes of energy in a larger supercell of 160 atoms", "program": "Our DFT code, after the semilocal runs in VASP 6.6.1, with our own scripts for the search, the relaxations and the size correction", "known_error": "As it's run here, against 16 measured levels of s and p elements on a site (13 in Si or Ge), this method was 0.10 eV off on average, or 10% of the gap (42% at worst), and mostly too high, where guessing mid-gap is 31% off. That passed our mark. It gave no value for 2 more. The tests of the method as it's run here weren't blind: the calculation, and our rules for which values count, were refined after results on those cases had been seen, though nothing was fitted to them."}, "values": {"host_band_gap_eV": 7.08, "stable_charges": [2, 0], "further_charges_may_be_stable": true, "transition_levels": [{"charges": "+2/0", "above_valence_band_eV": 4.99, "below_conduction_band_eV": 2.09}]}}}, "agreement": "The functionals r²SCAN, HSE06 and DD-RSH-CAM agree that this defect can turn positive (a donor level), and that it is stable at a charge of +2 and 0. A level counts here however deep it is, and needn't dope the crystal. Further charges may be stable in each. The one level that can be compared is (+2/0): r²SCAN, HSE06 and DD-RSH-CAM put it 66%, 67% and 70% of the way up their gaps, and differ by 4% of the gap. These results aren't independent: the hybrids start from r²SCAN's structures and spins, or from each other's, and try no other charge, and r²SCAN takes HSE06's band edges.", "formation_energy_from_the_elements_in_mid_gap": {"about": "The guest comes from its element at 0 K, and any atom that it replaces returns to its own, so no compound limits their chemical potentials. The Fermi level is in the middle of HSE06's gap, and each method has its own lowest charge there. The elements have r²SCAN's structures and magnetic orders in each method, but for weak moments and moves worth under 0.05 eV, and any change that r²SCAN found in a larger supercell is added in each. Unless it's noted otherwise, the r²SCAN and rev-vdW-DF2 values are VASP's, shifted by our DFT code's difference from it on single points in r²SCAN. The HSE06 value comes from the same code and supercells as its levels, with no dispersion forces. The rev-vdW-DF2 value comes from single points in VASP on r²SCAN's structures and spins, at each charge within 0.5 eV of the lowest in r²SCAN. HSE06's and rev-vdW-DF2's formation energies haven't been checked against measurements. HSE06's value rests on elemental Y, and a hybrid is poorly suited to a metal with partly filled d bands.", "r²SCAN": {"program": "VASP, shifted towards our DFT code", "charge": 2, "energy_eV": 5.32}, "HSE06": {"program": "our DFT code", "charge": 2, "energy_eV": 4.96, "by_charge_with_fermi_level_at_valence_band_top_eV": {"+2": -0.7, "0": 6.89}}, "rev-vdW-DF2": {"program": "VASP, shifted towards our DFT code", "charge": 2, "energy_eV": 5.56}, "agreement": {"on_the_sign": "they agree", "spread_eV": 0.6, "spread_as_percent_of_the_mean_size": 11}}, "explaining_quantities": {"about": "These are for the first supercell, and the charges that came out stable, except those whose energy is only an estimate. Each functional relaxes from the last one's structure, and stops once it's predicted to gain under 8 meV more (16 in r²SCAN, after its first step), so distances may be a few hundredths of an Å off its own minimum, or still the last one's. One k-point can split bonds that should be equal, by as much as 6% for a soft centre in a narrow gap, and so a splitting of that size doesn't show a real distortion. A guest's move off its site may be false too. Orbitals are Kohn–Sham ones at the supercell's one k-point, which misses the band edges, and count from that functional's own valence-band top with no correction for the cell's charge, so they aren't transition levels. The nearest atoms needn't all be bonded.", "host_band_edges_on_r²SCAN's_structure_with_the_mean_potentials_aligned": {"r²SCAN": {"valence_band_top_eV": 0.0, "conduction_band_bottom_eV": 4.67}, "HSE06": {"valence_band_top_eV": -0.74, "conduction_band_bottom_eV": 4.92}}, "host_static_permittivity_in_r²SCAN_principal_values": [12.8, 12.8, 12.8], "r²SCAN": {"moments_and_shares": "within VASP's atomic spheres", "nearest_atoms_of_the_replaced_atom_Å": {"O": [2.25, 2.25, 2.27, 2.27, 2.33, 2.33]}, "by_charge": {"+2": {"nearest_atoms_Å": {"O": [1.57, 1.57, 1.59, 1.59, 3.02, 3.03]}, "guest_off_its_site_Å": 0.43, "largest_move_of_a_host_atom_Å": 0.9, "the_cell's_moment_μB": 0, "highest_filled_orbital": {"eV": 0.19, "percent_on_the_guest": 0}, "lowest_empty_orbital": {"eV": 4.59, "percent_on_the_guest": 2}}, "0": {"nearest_atoms_Å": {"O": [1.67, 1.68, 1.68, 2.89, 2.92, 3.19]}, "guest_off_its_site_Å": 0.45, "largest_move_of_a_host_atom_Å": 0.62, "the_cell's_moment_μB": 0, "highest_filled_orbital": {"eV": 1.68, "percent_on_the_guest": 35}, "lowest_empty_orbital": {"eV": 4.98, "percent_on_the_guest": 2}}}}, "HSE06": {"moments_and_shares": "Hirshfeld's and Voronoi's, in our DFT code", "nearest_atoms_of_the_replaced_atom_Å": {"O": [2.25, 2.25, 2.27, 2.27, 2.33, 2.33]}, "by_charge": {"+2": {"nearest_atoms_Å": {"O": [1.56, 1.56, 1.58, 1.58, 3.04, 3.04]}, "guest_off_its_site_Å": 0.43, "largest_move_of_a_host_atom_Å": 0.91, "the_cell's_moment_μB": 0, "highest_filled_orbital": {"eV": 0.17, "percent_on_the_guest": 0}, "lowest_empty_orbital": {"eV": 5.71, "percent_on_the_guest": 1}}, "0": {"nearest_atoms_Å": {"O": [1.66, 1.67, 1.67, 2.91, 2.94, 3.23]}, "guest_off_its_site_Å": 0.47, "largest_move_of_a_host_atom_Å": 0.64, "the_cell's_moment_μB": 0, "highest_filled_orbital": {"eV": 1.95, "percent_on_the_guest": 45}, "lowest_empty_orbital": {"eV": 6.03, "percent_on_the_guest": 1}}}}, "DD-RSH-CAM": {"moments_and_shares": "Hirshfeld's and Voronoi's, in our DFT code", "nearest_atoms_of_the_replaced_atom_Å": {"O": [2.25, 2.26, 2.27, 2.27, 2.32, 2.32]}, "by_charge": {"+2": {"nearest_atoms_Å": {"O": [1.54, 1.54, 1.56, 1.56, 3.06, 3.06]}, "guest_off_its_site_Å": 0.44, "largest_move_of_a_host_atom_Å": 0.93, "the_cell's_moment_μB": 0, "highest_filled_orbital": {"eV": 0.22, "percent_on_the_guest": 0}, "lowest_empty_orbital": {"eV": 7.19, "percent_on_the_guest": 1}}, "0": {"nearest_atoms_Å": {"O": [1.63, 1.63, 1.64, 2.97, 2.99, 3.32]}, "guest_off_its_site_Å": 0.52, "largest_move_of_a_host_atom_Å": 0.7, "the_cell's_moment_μB": 0, "highest_filled_orbital": {"eV": 2.48, "percent_on_the_guest": 50}, "lowest_empty_orbital": {"eV": 7.49, "percent_on_the_guest": 1}}}}}, "structure": {"host": {"relaxed_in": "r²SCAN", "relaxed_by": "our DFT code", "cell": {"a": 10.609}, "sites": [["Y", "8a", 0, 0, 0], ["Y", "24d", 0.2826, 0, 0.25], ["O", "48e", 0.0983, 0.1408, 0.6299]], "starting_structure": "a measured one from the Crystallography Open Database"}, "defect_in_r²SCAN": {"supercell_vectors_Å": [[0.0, 0.0, -10.609], [0.0, 10.609, 0.0], [10.609, 0.0, 0.0]], "the_16_nearest_atoms_from_the_guest_by_charge_Å": {"+2": [["O", 0.8, -0.94, 0.96], ["O", 0.82, 0.93, -0.96], ["O", -0.96, -0.87, -0.92], ["O", -0.96, 0.88, 0.91], ["O", 1.9, 1.77, 1.54], ["O", 1.9, -1.77, -1.55], ["Y", 0.16, -2.35, -2.68], ["Y", 0.16, 2.36, 2.68], ["Y", -2.58, -0.04, 2.68], ["Y", -2.58, 0.04, -2.68], ["Y", -2.57, -2.69, -0.31], ["Y", -2.58, 2.69, 0.31], ["Y", 2.75, -2.63, 0.23], ["Y", 2.75, 2.64, -0.23], ["Y", 2.77, -0.11, -2.64], ["Y", 2.77, 0.12, 2.64]], "0": [["O", -1.06, -0.92, -0.9], ["O", -1.09, 0.86, 0.95], ["O", 0.7, -1.05, 1.12], ["O", 1.81, 1.86, 1.27], ["O", 1.84, -1.56, -1.65], ["O", 1.51, 1.77, -2.19], ["Y", 0.11, 2.44, 2.49], ["Y", 0.12, -2.19, -2.8], ["Y", 2.69, 0.23, 2.43], ["Y", -2.62, 0.07, 2.54], ["Y", 2.68, -2.51, 0.08], ["Y", -2.63, -2.58, -0.46], ["Y", -0.02, -2.86, 2.47], ["Y", -2.59, 2.78, 0.16], ["Y", -2.6, 0.18, -2.83], ["Y", 2.66, 2.73, -0.56]]}}}, "notes": {"on all the methods": ["Charges from +2 to 0 were calculated, in a supercell of 80 atoms whose images lie 10.6 Å apart. There, at one mean-value k-point, away from Γ, VASP relaxed 51 defect structures with PBEsol, and then, with r²SCAN, the best at each charge that the defect held. A relaxation stops, often at its first step in the second functional, once it is predicted to gain under 4 meV more in the first or 8 meV in the second (16 after its first step), and that gain is counted. One that runs out of steps may have up to 50 meV left. The size correction (after Kumagai and Oba) uses a static permittivity of 12.8. Of the structures in PBEsol, 24 began from random distortions on the reported site, at charges of +2 and 0. Where PBEsol left other forms near the best there, the lowest few were relaxed in r²SCAN too. Last, three in PBEsol began from the best structure of a nearby charge. That stage found no clearly lower state that is counted. Each of two sites of Y had its own search through the charges. The numbers here are for the site Y2, on which the defect costs least in r²SCAN, to within 0.05 eV, at a charge of 0.", "No run was made at a negative charge, since the search stops where PBEsol shows no level of the defect's own for more electrons, so such a state isn't ruled out.", "The levels on the other site are only for information, and are from r²SCAN's energies in the first supercell, counted from HSE06's valence-band top. On Y1 it costs 1.71 eV more in mid-gap, and has (+2/+1) at 2.66 eV; (+1/0) at 2.70 eV.", "Only the nearest neighbours are listed, so longer bonds may be left out.", "An element's sites are numbered in the order in which the structure lists them.", "Every value leaves out spin–orbit coupling, which in r²SCAN hardly changes the host's gap.", "The host was relaxed with its symmetry kept. On a coarser k-mesh that both codes took, VASP's gap with the supercell's PAW files differs from our DFT code's in HSE06 by −0.007 eV (−0.1%), and in DD-RSH-CAM by −0.018 eV (−0.3%).", "DD-RSH-CAM's share of exact exchange comes from the electronic permittivity in r²SCAN, and wasn't made self-consistent. Fitted to the screening in the random-phase approximation on r²SCAN's bands, its inverse range is 1.37 Å⁻¹.", "The search can still miss a lower structure. In 91 settled defects of a random sample, twelve further random starting structures at each charge that they held lowered the least energy at some Fermi level by over 0.1 eV in 11, in r²SCAN's first supercell. The median of those falls was 0.4 eV (17% of the gap), and the largest 1.9 eV. Counting unstable charges too, 27 of 424 states fell by over 0.1 eV. This record's values include no such further random structures.", "To scale any error here, 0.1 eV is 1.8% of this crystal's gap in HSE06. The tests and other runs of ours that the methods' notes cite mostly used earlier builds of the programs."], "on r²SCAN": ["Aligned by the mean electrostatic potential, HSE06's valence-band top lies 0.74 eV below r²SCAN's, and its conduction-band bottom 0.24 eV above r²SCAN's, whose gap is 4.67 eV with the supercell's settings. Unless it is said below, a deep level stays put while those edges move, so its depth changes by that edge's shift.", "With r²SCAN, VASP also relaxed the states that are stable or nearly so in a larger supercell, of 160 atoms whose images lie 15.0 Å apart, and corrected them likewise. That changed their energies by −0.01 eV at +2, +0.05 eV at +1 and +0.03 eV at 0. The results include those changes, while the structures are the first cell's. Any other charge takes the change of the nearest one that was repeated. Counting from the valence-band top, the first cell alone gave (+2/0) at 3.70 eV.", "The level (+2/0) takes more than one electron at once (negative U), and there the charge +1 lies 0.84 eV higher.", "At a charge of +2, it has 4 O at 1.58 Å, where Y had 6 O at 2.25 to 2.33 Å (of which 2 O are now 3.02 Å away), and lies 0.4 Å off the site, and 2 O atoms have moved 0.9 Å towards the defect's site. At a charge of 0, it has 3 O at 1.68 Å, where Y had 6 O at 2.25 to 2.33 Å (of which 3 O are now 2.89 to 3.19 Å away), and lies 0.4 Å off the site.", "O₂ is taken as no richer than at 1000 K and 1 bar, and all else is at 0 K. With the Fermi level less than 1.97 eV above the valence-band top its energy is below zero, so it would form until it had pushed the Fermi level back.", "HSE06 often makes so wide a gap too narrow, by a few tenths of an eV or, in the widest, by over 2 eV, so levels may lie further from one edge or both than is given, and one just inside the true gap may be missed. The edges' error also passes into the formation energies of charged states, and of those with a shallow or localised carrier.", "The chemical potentials rest on energies at 0 K in r²SCAN, by our DFT code, of the elements, the host and any competing phases, each relaxed within its symmetry and searched for lower magnetic states in small cells. Those phases were picked from lists of known and predicted crystals by earlier calculations and learned potentials' estimates, so one may have been missed. Unmeasured cells that seem to be only the host with a little of the guest weren't counted."], "on HSE06": ["Our DFT code then relaxed the perfect cell and three of the defect's structures in HSE06, on the same lattice. The perfect cell's atoms hardly moved. The valence-band top and the gap of 5.65 eV are HSE06's by our DFT code for the crystal's own cell, whose atoms were relaxed likewise, but on a k-mesh and with its symmetry kept. That hardly changed the gap.", "At each structure's end our DFT code searched for a lower electronic state, with the net spin free. The atoms were held in that search, so it can miss a state that is lower only once they have moved. For the states that count it found none more than 0.03 eV lower.", "With r²SCAN, VASP also relaxed the states that are stable or nearly so in a larger supercell, of 160 atoms whose images lie 15.0 Å apart, and corrected them likewise. That changed their energies by −0.01 eV at +2, +0.05 eV at +1 and +0.03 eV at 0. HSE06 wasn't run in that cell, and its energies at those charges are given the same changes. Any other charge takes the change of the nearest one that was repeated.", "As the Fermi level rises through the gap, the defect's charge goes from +2 to 0. (+2/0) lies 3.80 eV above the valence-band top and 1.86 eV below the conduction-band bottom. It takes more than one electron at once (negative U), and there the charge +1 lies 0.99 eV higher. No negative state was found to be stable in the gap.", "Counting from the valence-band top, the study from r²SCAN's energies, in the same gap, has (+2/0) at 3.71 eV.", "At a charge of +2, it has 4 O at 1.57 Å, where Y had 6 O at 2.25 to 2.33 Å (of which 2 O are now 3.04 Å away), and lies 0.4 Å off the site, and 2 O atoms have moved 0.9 Å towards the defect's site. At a charge of 0, it has 3 O at 1.67 Å, where Y had 6 O at 2.25 to 2.33 Å (of which 3 O are now 2.91 to 3.23 Å away), and lies 0.5 Å off the site.", "The defect's own relaxation in HSE06 gained 0.04 eV at +2, 0.03 eV at +1 and 0.03 eV at 0.", "HSE06 often makes so wide a gap too narrow, by a few tenths of an eV or, in the widest, by over 2 eV, so levels may lie further from one edge or both than is given, and one just inside the true gap may be missed."], "on DD-RSH-CAM": ["Our DFT code then relaxed the perfect cell and three of the defect's structures in DD-RSH-CAM, on the same lattice. The perfect cell's atoms moved by up to 0.01 Å, which gained 0.03 eV, and the defect's structures were given the same moves beforehand. The valence-band top and the gap of 7.08 eV are DD-RSH-CAM's by our DFT code for the crystal's own cell, whose atoms were relaxed likewise, but on a k-mesh and with its symmetry kept. That hardly changed the gap. DD-RSH-CAM's share of exact exchange falls from 100% at short range to 27% at long range, which is the inverse of the crystal's electronic permittivity, and is half way between at 0.3 Å.", "At each structure's end our DFT code searched for a lower electronic state, with the net spin free. The atoms were held in that search, so it can miss a state that is lower only once they have moved. For the states that count it found none more than 0.03 eV lower.", "With r²SCAN, VASP also relaxed the states that are stable or nearly so in a larger supercell, of 160 atoms whose images lie 15.0 Å apart, and corrected them likewise. That changed their energies by −0.01 eV at +2, +0.05 eV at +1 and +0.03 eV at 0. DD-RSH-CAM wasn't run in that cell, and its energies at those charges are given the same changes. Any other charge takes the change of the nearest one that was repeated.", "As the Fermi level rises through the gap, the defect's charge goes from +2 to 0. (+2/0) lies 4.99 eV above the valence-band top and 2.09 eV below the conduction-band bottom. It takes more than one electron at once (negative U), and there the charge +1 lies 1.00 eV higher. No negative state was found to be stable in the gap.", "Counting from the valence-band top, the study from r²SCAN's energies, in HSE06's gap of 5.7 eV, has (+2/0) at 3.71 eV. That puts (+2/0) 1.94 eV below HSE06's conduction-band bottom.", "At a charge of +2, it has 4 O at 1.54 to 1.56 Å, where Y had 6 O at 2.25 to 2.32 Å (of which 2 O are now 3.06 Å away), and lies 0.4 Å off the site, and 2 O atoms have moved 0.9 Å towards the defect's site. At a charge of 0, it has 3 O at 1.63 Å, where Y had 6 O at 2.25 to 2.32 Å (of which 3 O are now 2.97 to 3.32 Å away), and lies 0.5 Å off the site, and 2 O atoms have moved 0.6 to 0.7 Å off their sites.", "The defect's own relaxation in DD-RSH-CAM gained 0.16 eV at +2, 0.13 eV at +1 and 0.14 eV at 0.", "In our tests on oxides of Zn, Cd or main-group metals, DD-RSH-CAM's gap was usually wider than the measured one, in nine of them by 0.7 eV on average. So this gap may be too wide, and levels may lie nearer one edge or both than is given."]}, "run_times": ["HSE06 single point, with a search for lower states, in our DFT code (80 atoms): 388 s on 8 vCPUs (AMD EPYC).", "HSE06 relaxation, with a search for lower states, in our DFT code (80 atoms): 232 s on 8 vCPUs (AMD EPYC).", "HSE06 band edges of the host in our DFT code (40 atoms): 54 s on 16 vCPUs (AMD EPYC).", "HSE06 relaxation of the host's own cell in our DFT code (40 atoms): 318 s on 8 vCPUs (Intel Xeon).", "HSE06 band edges of the host in our DFT code (40 atoms): 151 s on 8 vCPUs (Intel Xeon).", "HSE06 relaxation, with a search for lower states, in our DFT code, 3 runs (80 atoms): 18 to 28 s each on one H200.", "DD-RSH-CAM single point, with a search for lower states, in our DFT code (80 atoms): 528 s on 8 vCPUs (AMD EPYC).", "DD-RSH-CAM relaxation, with a search for lower states, in our DFT code (80 atoms): 414 s on 8 vCPUs (AMD EPYC).", "DD-RSH-CAM band edges of the host in our DFT code (40 atoms): 93 s on 16 vCPUs (AMD EPYC).", "DD-RSH-CAM relaxation of the host's own cell in our DFT code (40 atoms): 278 s on 8 vCPUs (AMD EPYC).", "DD-RSH-CAM band edges of the host in our DFT code (40 atoms): 675 s on 8 vCPUs (Intel Xeon).", "DD-RSH-CAM relaxation, with a search for lower states, in our DFT code, 3 runs (80 atoms): 31 to 43 s each on one H200.", "HSE06 single point of a reference in our DFT code, 2 runs (2 to 4 atoms): 20 to 32 s each on 8 vCPUs (AMD EPYC).", "r²SCAN single point, with a search for lower states, in our DFT code, 3 runs (80 atoms): 46 to 60 s each on 8 vCPUs (AMD EPYC).", "r²SCAN single point of a reference in our DFT code, 2 runs (2 to 4 atoms): 3 to 11 s each on 8 vCPUs (AMD EPYC, Intel Xeon).", "G₀W₀ of the host in our DFT code (40 atoms): 73 s on 16 vCPUs (Intel Xeon).", "G₀W₀ of a doped supercell in our DFT code, 2 runs (80 atoms): 72 to 169 s each on 16 vCPUs (AMD EPYC, Intel Xeon)."]}